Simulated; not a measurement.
{"series": "A free film of a compound in the phase tetragonal (P4₂/nmc) with (101) faces, 6 layers of cations thick, at its crystal's own lattice, bare, doped with 1 × (1 Ce for the host's cation) in the cell", "what_changes": "the compound", "about": "These values are gathered from the members' own records, and the series may have further members that aren't given here. A pair of members is compared in the methods that have both. The methods disagree on it if two put it in opposite orders, each by more than any stated margin, and it's otherwise too close to tell if one is within that margin. Signs are counted likewise. A percentage is null where the mean size is within the margin. Agreement between methods doesn't show that they're right.", "quantities": [{"quantity": "the segregation energy from the middle to the top layer, in eV for each atom of the first-named dopant", "methods_and_checks": ["Single points, in VASP unless another code is named, on r²SCAN+rVV10 structures that the learned potential PET-MAD searched, at 0 K with static nuclei. One-shot HSE06 is HSE06's energy and levels on r²SCAN+rVV10's orbitals, without self-consistency. Each member is in the lowest form that was found to keep its phase and its dopants' depth, and their sites in those needn't be alike. r²SCAN+rVV10's segregation energies, against 4 estimated from annealed surfaces (Y in ZrO2 and Al2O3, Ca in MgO and Mg in Al2O3): 143% off on average (our mark is 50%), and 3 are too large in size; 4 of 4 have the right sign. This missed our marks. Their trends across dopants, and the solution energies, are unchecked. A search with twice the effort, from another seed, found a lower form, by over 0.05 eV a cell, in 3 of 35 of the dopants' depths that keep their phase. The largest gain was 1.05 eV a cell, or 70% of their mean solution energy."], "members": [{"member": "HfO2", "note": "Its record lists doubts.", "r²SCAN+rVV10": -1.211, "r²SCAN": -1.199, "PBEsol": -1.088, "LDA": -1.139, "one-shot HSE06": -1.078}, {"member": "ZrO2", "r²SCAN+rVV10": -1.003, "r²SCAN": -1.005, "PBEsol": -0.941, "LDA": -0.972, "one-shot HSE06": -0.93}, {"member": "Hf0.5Zr0.5O2", "r²SCAN+rVV10": -1.116, "r²SCAN": -1.106, "PBEsol": -1.022, "LDA": -1.067, "one-shot HSE06": -1.011}], "agreement": {"margin": 0.03, "all methods": {"on_each_member's_sign": {"agree": 3, "disagree": 0}, "on_each_pair's_order": {"agree": 3, "disagree": 0}}, "r²SCAN against r²SCAN+rVV10": {"on_each_member's_sign": {"agree": 3, "disagree": 0}, "on_each_pair's_order": {"agree": 3, "disagree": 0}, "mean_difference": 0.00667, "mean_absolute_difference_as_percent_of_the_mean_size": 0.7, "mean_absolute_difference_in_changes_between_members_as_percent_of_their_mean_size": 6.7}, "PBEsol against r²SCAN+rVV10": {"on_each_member's_sign": {"agree": 3, "disagree": 0}, "on_each_pair's_order": {"agree": 3, "disagree": 0}, "mean_difference": 0.093, "mean_absolute_difference_as_percent_of_the_mean_size": 8.4, "mean_absolute_difference_in_changes_between_members_as_percent_of_their_mean_size": 29.3}, "LDA against r²SCAN+rVV10": {"on_each_member's_sign": {"agree": 3, "disagree": 0}, "on_each_pair's_order": {"agree": 3, "disagree": 0}, "mean_difference": 0.0507, "mean_absolute_difference_as_percent_of_the_mean_size": 4.6, "mean_absolute_difference_in_changes_between_members_as_percent_of_their_mean_size": 19.7}, "one-shot HSE06 against r²SCAN+rVV10": {"on_each_member's_sign": {"agree": 3, "disagree": 0}, "on_each_pair's_order": {"agree": 3, "disagree": 0}, "mean_difference": 0.104, "mean_absolute_difference_as_percent_of_the_mean_size": 9.3, "mean_absolute_difference_in_changes_between_members_as_percent_of_their_mean_size": 28.8}}}, {"quantity": "the segregation energy from the middle to the second layer, in eV for each atom of the first-named dopant", "methods_and_checks": ["Single points, in VASP unless another code is named, on r²SCAN+rVV10 structures that the learned potential PET-MAD searched, at 0 K with static nuclei. One-shot HSE06 is HSE06's energy and levels on r²SCAN+rVV10's orbitals, without self-consistency. Each member is in the lowest form that was found to keep its phase and its dopants' depth, and their sites in those needn't be alike. r²SCAN+rVV10's segregation energies, against 4 estimated from annealed surfaces (Y in ZrO2 and Al2O3, Ca in MgO and Mg in Al2O3): 143% off on average (our mark is 50%), and 3 are too large in size; 4 of 4 have the right sign. This missed our marks. Their trends across dopants, and the solution energies, are unchecked. A search with twice the effort, from another seed, found a lower form, by over 0.05 eV a cell, in 3 of 35 of the dopants' depths that keep their phase. The largest gain was 1.05 eV a cell, or 70% of their mean solution energy."], "members": [{"member": "HfO2", "note": "Its record lists doubts.", "r²SCAN+rVV10": -0.011, "r²SCAN": -0.029, "PBEsol": -0.027, "LDA": -0.021, "one-shot HSE06": -0.047}, {"member": "ZrO2", "r²SCAN+rVV10": -0.024, "r²SCAN": -0.038, "PBEsol": -0.047, "LDA": -0.027, "one-shot HSE06": -0.048}, {"member": "Hf0.5Zr0.5O2", "r²SCAN+rVV10": 0.057, "r²SCAN": 0.039, "PBEsol": 0.02, "LDA": 0.047, "one-shot HSE06": 0.008}], "agreement": {"margin": 0.03, "all methods": {"on_each_member's_sign": {"agree": 0, "disagree": 0, "too_close_to_tell": 3}, "on_each_pair's_order": {"agree": 2, "disagree": 0, "too_close_to_tell": 1}}, "r²SCAN against r²SCAN+rVV10": {"on_each_member's_sign": {"agree": 1, "disagree": 0, "too_close_to_tell": 2}, "on_each_pair's_order": {"agree": 2, "disagree": 0, "too_close_to_tell": 1}, "mean_difference": -0.0167, "mean_absolute_difference_as_percent_of_the_mean_size": 54.3, "mean_absolute_difference_in_changes_between_members_as_percent_of_their_mean_size": 4.9}, "PBEsol against r²SCAN+rVV10": {"on_each_member's_sign": {"agree": 0, "disagree": 0, "too_close_to_tell": 3}, "on_each_pair's_order": {"agree": 2, "disagree": 0, "too_close_to_tell": 1}, "mean_difference": -0.0253, "mean_absolute_difference_as_percent_of_the_mean_size": 82.6, "mean_absolute_difference_in_changes_between_members_as_percent_of_their_mean_size": 25.9}, "LDA against r²SCAN+rVV10": {"on_each_member's_sign": {"agree": 1, "disagree": 0, "too_close_to_tell": 2}, "on_each_pair's_order": {"agree": 2, "disagree": 0, "too_close_to_tell": 1}, "mean_difference": -0.00767, "mean_absolute_difference_as_percent_of_the_mean_size": 25.0, "mean_absolute_difference_in_changes_between_members_as_percent_of_their_mean_size": 8.6}, "one-shot HSE06 against r²SCAN+rVV10": {"on_each_member's_sign": {"agree": 0, "disagree": 0, "too_close_to_tell": 3}, "on_each_pair's_order": {"agree": 2, "disagree": 0, "too_close_to_tell": 1}, "mean_difference": -0.0363, "mean_absolute_difference_as_percent_of_the_mean_size": 118.5, "mean_absolute_difference_in_changes_between_members_as_percent_of_their_mean_size": 30.9}}}, {"quantity": "the segregation energy from the second to the top layer, in eV for each atom of the first-named dopant", "methods_and_checks": ["Single points, in VASP unless another code is named, on r²SCAN+rVV10 structures that the learned potential PET-MAD searched, at 0 K with static nuclei. One-shot HSE06 is HSE06's energy and levels on r²SCAN+rVV10's orbitals, without self-consistency. Each member is in the lowest form that was found to keep its phase and its dopants' depth, and their sites in those needn't be alike. r²SCAN+rVV10's segregation energies, against 4 estimated from annealed surfaces (Y in ZrO2 and Al2O3, Ca in MgO and Mg in Al2O3): 143% off on average (our mark is 50%), and 3 are too large in size; 4 of 4 have the right sign. This missed our marks. Their trends across dopants, and the solution energies, are unchecked. A search with twice the effort, from another seed, found a lower form, by over 0.05 eV a cell, in 3 of 35 of the dopants' depths that keep their phase. The largest gain was 1.05 eV a cell, or 70% of their mean solution energy."], "members": [{"member": "HfO2", "note": "Its record lists doubts.", "r²SCAN+rVV10": -1.2, "r²SCAN": -1.17, "PBEsol": -1.061, "LDA": -1.118, "one-shot HSE06": -1.032}, {"member": "ZrO2", "r²SCAN+rVV10": -0.978, "r²SCAN": -0.967, "PBEsol": -0.894, "LDA": -0.946, "one-shot HSE06": -0.882}, {"member": "Hf0.5Zr0.5O2", "r²SCAN+rVV10": -1.173, "r²SCAN": -1.145, "PBEsol": -1.042, "LDA": -1.114, "one-shot HSE06": -1.019}], "agreement": {"margin": 0.03, "all methods": {"on_each_member's_sign": {"agree": 3, "disagree": 0}, "on_each_pair's_order": {"agree": 2, "disagree": 0, "too_close_to_tell": 1}}, "r²SCAN against r²SCAN+rVV10": {"on_each_member's_sign": {"agree": 3, "disagree": 0}, "on_each_pair's_order": {"agree": 2, "disagree": 0, "too_close_to_tell": 1}, "mean_difference": 0.023, "mean_absolute_difference_as_percent_of_the_mean_size": 2.1, "mean_absolute_difference_in_changes_between_members_as_percent_of_their_mean_size": 8.6}, "PBEsol against r²SCAN+rVV10": {"on_each_member's_sign": {"agree": 3, "disagree": 0}, "on_each_pair's_order": {"agree": 2, "disagree": 0, "too_close_to_tell": 1}, "mean_difference": 0.118, "mean_absolute_difference_as_percent_of_the_mean_size": 10.6, "mean_absolute_difference_in_changes_between_members_as_percent_of_their_mean_size": 24.8}, "LDA against r²SCAN+rVV10": {"on_each_member's_sign": {"agree": 3, "disagree": 0}, "on_each_pair's_order": {"agree": 2, "disagree": 0, "too_close_to_tell": 1}, "mean_difference": 0.0577, "mean_absolute_difference_as_percent_of_the_mean_size": 5.2, "mean_absolute_difference_in_changes_between_members_as_percent_of_their_mean_size": 22.5}, "one-shot HSE06 against r²SCAN+rVV10": {"on_each_member's_sign": {"agree": 3, "disagree": 0}, "on_each_pair's_order": {"agree": 2, "disagree": 0, "too_close_to_tell": 1}, "mean_difference": 0.139, "mean_absolute_difference_as_percent_of_the_mean_size": 12.5, "mean_absolute_difference_in_changes_between_members_as_percent_of_their_mean_size": 32.4}}}, {"quantity": "the solution energy in the middle, against the dopants' and the host's own compounds, in eV for each atom of the first-named dopant", "methods_and_checks": ["Single points, in VASP unless another code is named, on r²SCAN+rVV10 structures that the learned potential PET-MAD searched, at 0 K with static nuclei. One-shot HSE06 is HSE06's energy and levels on r²SCAN+rVV10's orbitals, without self-consistency. Each member is in the lowest form that was found to keep its phase and its dopants' depth, and their sites in those needn't be alike. r²SCAN+rVV10's segregation energies, against 4 estimated from annealed surfaces (Y in ZrO2 and Al2O3, Ca in MgO and Mg in Al2O3): 143% off on average (our mark is 50%), and 3 are too large in size; 4 of 4 have the right sign. This missed our marks. Their trends across dopants, and the solution energies, are unchecked. A search with twice the effort, from another seed, found a lower form, by over 0.05 eV a cell, in 3 of 35 of the dopants' depths that keep their phase. The largest gain was 1.05 eV a cell, or 70% of their mean solution energy."], "members": [{"member": "HfO2", "note": "Its record lists doubts.", "r²SCAN+rVV10": 0.4, "r²SCAN": 0.385, "PBEsol": 0.32, "LDA": 0.319, "one-shot HSE06": 0.31}, {"member": "ZrO2", "r²SCAN+rVV10": 0.364, "r²SCAN": 0.354, "PBEsol": 0.285, "LDA": 0.287, "one-shot HSE06": 0.275}, {"member": "Hf0.5Zr0.5O2", "r²SCAN+rVV10": 0.289, "r²SCAN": 0.277, "PBEsol": 0.228, "LDA": 0.22, "one-shot HSE06": 0.215}], "agreement": {"margin": 0.03, "all methods": {"on_each_member's_sign": {"agree": 3, "disagree": 0}, "on_each_pair's_order": {"agree": 3, "disagree": 0}}, "r²SCAN against r²SCAN+rVV10": {"on_each_member's_sign": {"agree": 3, "disagree": 0}, "on_each_pair's_order": {"agree": 3, "disagree": 0}, "mean_difference": -0.0123, "mean_absolute_difference_as_percent_of_the_mean_size": 3.5, "mean_absolute_difference_in_changes_between_members_as_percent_of_their_mean_size": 4.5}, "PBEsol against r²SCAN+rVV10": {"on_each_member's_sign": {"agree": 3, "disagree": 0}, "on_each_pair's_order": {"agree": 3, "disagree": 0}, "mean_difference": -0.0733, "mean_absolute_difference_as_percent_of_the_mean_size": 20.9, "mean_absolute_difference_in_changes_between_members_as_percent_of_their_mean_size": 17.1}, "LDA against r²SCAN+rVV10": {"on_each_member's_sign": {"agree": 3, "disagree": 0}, "on_each_pair's_order": {"agree": 3, "disagree": 0}, "mean_difference": -0.0757, "mean_absolute_difference_as_percent_of_the_mean_size": 21.6, "mean_absolute_difference_in_changes_between_members_as_percent_of_their_mean_size": 10.8}, "one-shot HSE06 against r²SCAN+rVV10": {"on_each_member's_sign": {"agree": 3, "disagree": 0}, "on_each_pair's_order": {"agree": 3, "disagree": 0}, "mean_difference": -0.0843, "mean_absolute_difference_as_percent_of_the_mean_size": 24.0, "mean_absolute_difference_in_changes_between_members_as_percent_of_their_mean_size": 14.4}}}, {"quantity": "the solution energy in the top layer, against the dopants' and the host's own compounds, in eV for each atom of the first-named dopant", "methods_and_checks": ["Single points, in VASP unless another code is named, on r²SCAN+rVV10 structures that the learned potential PET-MAD searched, at 0 K with static nuclei. One-shot HSE06 is HSE06's energy and levels on r²SCAN+rVV10's orbitals, without self-consistency. Each member is in the lowest form that was found to keep its phase and its dopants' depth, and their sites in those needn't be alike. r²SCAN+rVV10's segregation energies, against 4 estimated from annealed surfaces (Y in ZrO2 and Al2O3, Ca in MgO and Mg in Al2O3): 143% off on average (our mark is 50%), and 3 are too large in size; 4 of 4 have the right sign. This missed our marks. Their trends across dopants, and the solution energies, are unchecked. A search with twice the effort, from another seed, found a lower form, by over 0.05 eV a cell, in 3 of 35 of the dopants' depths that keep their phase. The largest gain was 1.05 eV a cell, or 70% of their mean solution energy."], "members": [{"member": "HfO2", "note": "Its record lists doubts.", "r²SCAN+rVV10": -0.811, "r²SCAN": -0.813, "PBEsol": -0.768, "LDA": -0.82, "one-shot HSE06": -0.768}, {"member": "ZrO2", "r²SCAN+rVV10": -0.639, "r²SCAN": -0.651, "PBEsol": -0.656, "LDA": -0.686, "one-shot HSE06": -0.656}, {"member": "Hf0.5Zr0.5O2", "r²SCAN+rVV10": -0.826, "r²SCAN": -0.829, "PBEsol": -0.794, "LDA": -0.847, "one-shot HSE06": -0.796}], "agreement": {"margin": 0.03, "all methods": {"on_each_member's_sign": {"agree": 3, "disagree": 0}, "on_each_pair's_order": {"agree": 2, "disagree": 0, "too_close_to_tell": 1}}, "r²SCAN against r²SCAN+rVV10": {"on_each_member's_sign": {"agree": 3, "disagree": 0}, "on_each_pair's_order": {"agree": 2, "disagree": 0, "too_close_to_tell": 1}, "mean_difference": -0.00567, "mean_absolute_difference_as_percent_of_the_mean_size": 0.7, "mean_absolute_difference_in_changes_between_members_as_percent_of_their_mean_size": 5.3}, "PBEsol against r²SCAN+rVV10": {"on_each_member's_sign": {"agree": 3, "disagree": 0}, "on_each_pair's_order": {"agree": 2, "disagree": 0, "too_close_to_tell": 1}, "mean_difference": 0.0193, "mean_absolute_difference_as_percent_of_the_mean_size": 4.0, "mean_absolute_difference_in_changes_between_members_as_percent_of_their_mean_size": 32.1}, "LDA against r²SCAN+rVV10": {"on_each_member's_sign": {"agree": 3, "disagree": 0}, "on_each_pair's_order": {"agree": 2, "disagree": 0, "too_close_to_tell": 1}, "mean_difference": -0.0257, "mean_absolute_difference_as_percent_of_the_mean_size": 3.4, "mean_absolute_difference_in_changes_between_members_as_percent_of_their_mean_size": 20.3}, "one-shot HSE06 against r²SCAN+rVV10": {"on_each_member's_sign": {"agree": 3, "disagree": 0}, "on_each_pair's_order": {"agree": 2, "disagree": 0, "too_close_to_tell": 1}, "mean_difference": 0.0187, "mean_absolute_difference_as_percent_of_the_mean_size": 4.0, "mean_absolute_difference_in_changes_between_members_as_percent_of_their_mean_size": 32.1}}}, {"quantity": "the change in the top's vacuum level over the bottom's, with the dopants in the top layer, in eV", "methods_and_checks": ["Single points, in VASP unless another code is named, on r²SCAN+rVV10 structures that the learned potential PET-MAD searched, at 0 K with static nuclei. One-shot HSE06 is HSE06's energy and levels on r²SCAN+rVV10's orbitals, without self-consistency. Each member is in the lowest form that was found to keep its phase and its dopants' depth, and their sites in those needn't be alike. It hasn't been checked against measurements. A search with twice the effort, from another seed, found a lower form, by over 0.05 eV a cell, in 3 of 35 of the dopants' depths that keep their phase. The largest gain was 1.05 eV a cell, or 70% of their mean solution energy. A doped film often has several nearly tied forms, and which is lowest can change the vacuum's step by 1 eV, or as much as its whole size."], "members": [{"member": "HfO2", "note": "Its record lists doubts.", "r²SCAN+rVV10": -0.43, "r²SCAN": -0.43, "PBEsol": -0.41, "LDA": -0.41}, {"member": "ZrO2", "r²SCAN+rVV10": -0.35, "r²SCAN": -0.35, "PBEsol": -0.33, "LDA": -0.33}, {"member": "Hf0.5Zr0.5O2", "r²SCAN+rVV10": -0.37, "r²SCAN": -0.37, "PBEsol": -0.35, "LDA": -0.36}], "agreement": {"margin": 0.05, "all methods": {"on_each_member's_sign": {"agree": 3, "disagree": 0}, "on_each_pair's_order": {"agree": 1, "disagree": 0, "too_close_to_tell": 2}}, "r²SCAN against r²SCAN+rVV10": {"on_each_member's_sign": {"agree": 3, "disagree": 0}, "on_each_pair's_order": {"agree": 2, "disagree": 0, "too_close_to_tell": 1}, "mean_difference": 0.0, "mean_absolute_difference_as_percent_of_the_mean_size": 0.0, "mean_absolute_difference_in_changes_between_members_as_percent_of_their_mean_size": 0.0}, "PBEsol against r²SCAN+rVV10": {"on_each_member's_sign": {"agree": 3, "disagree": 0}, "on_each_pair's_order": {"agree": 2, "disagree": 0, "too_close_to_tell": 1}, "mean_difference": 0.02, "mean_absolute_difference_as_percent_of_the_mean_size": 5.2, "mean_absolute_difference_in_changes_between_members_as_percent_of_their_mean_size": 0.0}, "LDA against r²SCAN+rVV10": {"on_each_member's_sign": {"agree": 3, "disagree": 0}, "on_each_pair's_order": {"agree": 1, "disagree": 0, "too_close_to_tell": 2}, "mean_difference": 0.0167, "mean_absolute_difference_as_percent_of_the_mean_size": 4.3, "mean_absolute_difference_in_changes_between_members_as_percent_of_their_mean_size": 12.5}}}]}